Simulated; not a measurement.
{"series": "Loss of an alkene from NiPr2 in MH2(NiPr2), in the gas", "what_changes": "the central atom, M", "about": "These values are gathered from the members' own records, and the series may have further members that aren't given here. A pair of members is compared in the methods that have both. The methods disagree on it if two put it in opposite orders, each by more than any stated margin, and it's otherwise too close to tell if one is within that margin. Signs are counted likewise. A percentage is null where the mean size is within the margin. Agreement between methods doesn't show that they're right.", "quantities": [{"quantity": "the reaction's enthalpy at 298 K, in kJ/mol", "methods_and_checks": ["Single points, in Gaussian bases, on PBE0-D3(BJ) structures, with shared vibrational and spin–orbit terms. CCSD(T) is in a triple-zeta basis, with MP2's correction to quadruple zeta. A member may never have been made. The check that follows covers only the members that are marked as within it. On 16 measured enthalpies of reductive elimination (of H2, CH4, SiH4 or a halogen, mostly from groups 13 and 14), ωB97M-V is off by a mean of 11 kJ/mol (3.7%), and passes the marks that were set beforehand."], "members": [{"member": "BH2(NiPr2)", "ωB97M-V": 68.0, "PBE0-D3(BJ)": 74.9, "r²SCAN-D4": 67.2, "ωB97M(2)": 70.6, "CCSD(T)": 67.9}, {"member": "AlH2(NiPr2)", "ωB97M-V": 59.8, "PBE0-D3(BJ)": 68.5, "r²SCAN-D4": 59.7, "ωB97M(2)": 61.7, "CCSD(T)": 58.2}, {"member": "GaH2(NiPr2)", "ωB97M-V": 63.3, "PBE0-D3(BJ)": 71.3, "r²SCAN-D4": 63.5, "ωB97M(2)": 66.4, "CCSD(T)": 63.7}, {"member": "InH2(NiPr2)", "ωB97M-V": 64.3, "PBE0-D3(BJ)": 72.6, "r²SCAN-D4": 64.8, "ωB97M(2)": 67.7, "CCSD(T)": 65.1}, {"member": "PH2(NiPr2)", "ωB97M-V": 63.2, "PBE0-D3(BJ)": 72.3, "r²SCAN-D4": 62.8, "ωB97M(2)": 65.4, "CCSD(T)": 61.7}, {"member": "AsH2(NiPr2)", "ωB97M-V": 61.7, "PBE0-D3(BJ)": 70.0, "r²SCAN-D4": 60.8, "ωB97M(2)": 64.1, "CCSD(T)": 60.6}, {"member": "SbH2(NiPr2)", "ωB97M-V": 62.1, "PBE0-D3(BJ)": 70.4, "r²SCAN-D4": 60.8, "ωB97M(2)": 64.7, "CCSD(T)": 61.2}, {"member": "BiH2(NiPr2)", "ωB97M-V": 62.3, "PBE0-D3(BJ)": 70.6, "r²SCAN-D4": 61.0, "ωB97M(2)": 65.1, "CCSD(T)": 61.3}], "agreement": {"margin": 4.0, "all methods": {"on_each_member's_sign": {"agree": 8, "disagree": 0}, "on_each_pair's_order": {"agree": 5, "disagree": 0, "too_close_to_tell": 23}}, "PBE0-D3(BJ) against ωB97M-V": {"on_each_member's_sign": {"agree": 8, "disagree": 0}, "on_each_pair's_order": {"agree": 5, "disagree": 0, "too_close_to_tell": 23}, "mean_difference": 8.24, "mean_absolute_difference_as_percent_of_the_mean_size": 13.1, "mean_absolute_difference_in_changes_between_members_as_percent_of_their_mean_size": null}, "r²SCAN-D4 against ωB97M-V": {"on_each_member's_sign": {"agree": 8, "disagree": 0}, "on_each_pair's_order": {"agree": 6, "disagree": 0, "too_close_to_tell": 22}, "mean_difference": -0.513, "mean_absolute_difference_as_percent_of_the_mean_size": 1.1, "mean_absolute_difference_in_changes_between_members_as_percent_of_their_mean_size": null}, "ωB97M(2) against ωB97M-V": {"on_each_member's_sign": {"agree": 8, "disagree": 0}, "on_each_pair's_order": {"agree": 7, "disagree": 0, "too_close_to_tell": 21}, "mean_difference": 2.63, "mean_absolute_difference_as_percent_of_the_mean_size": 4.2, "mean_absolute_difference_in_changes_between_members_as_percent_of_their_mean_size": null}, "CCSD(T) against ωB97M-V": {"on_each_member's_sign": {"agree": 8, "disagree": 0}, "on_each_pair's_order": {"agree": 7, "disagree": 0, "too_close_to_tell": 21}, "mean_difference": -0.625, "mean_absolute_difference_as_percent_of_the_mean_size": 1.5, "mean_absolute_difference_in_changes_between_members_as_percent_of_their_mean_size": null}}}, {"quantity": "the saddle point's enthalpy over the separate reactants at 298 K, in kJ/mol", "methods_and_checks": ["Single points, in Gaussian bases, on PBE0-D3(BJ) structures, with shared vibrational and spin–orbit terms. CCSD(T) is in a triple-zeta basis, with MP2's correction to quadruple zeta. A member may never have been made. The check that follows covers only the members that are marked as within it. A check on 9 measured activation energies (of β-hydride elimination from alkyls of B, Al and Ga, and of the decay of SiH4, Si2H6 and GeH4) missed its marks, as only 5 gave a saddle in PBE0. With ωB97M-V added for such saddles, 9 of the same cases give one, and ωB97M-V is off by a mean of 10 kJ/mol (6.3%), and most on Si2H6, whose saddle lies under its products. Its changes between like molecules are 83% off, and too few are clear for a verdict."], "members": [{"member": "BH2(NiPr2)", "ωB97M-V": 345.6, "PBE0-D3(BJ)": 333.8, "r²SCAN-D4": 315.9, "ωB97M(2)": 350.2, "CCSD(T)": 351.7}, {"member": "AlH2(NiPr2)", "ωB97M-V": 290.2, "PBE0-D3(BJ)": 280.3, "r²SCAN-D4": 277.9, "ωB97M(2)": 294.8, "CCSD(T)": 294.6}, {"member": "GaH2(NiPr2)", "ωB97M-V": 289.4, "PBE0-D3(BJ)": 280.4, "r²SCAN-D4": 275.9, "ωB97M(2)": 294.1, "CCSD(T)": 293.3}, {"member": "InH2(NiPr2)", "ωB97M-V": 263.1, "PBE0-D3(BJ)": 253.4, "r²SCAN-D4": 246.7, "ωB97M(2)": 267.1, "CCSD(T)": 264.8}, {"member": "PH2(NiPr2)", "ωB97M-V": 282.4, "PBE0-D3(BJ)": 274.2, "r²SCAN-D4": 261.6, "ωB97M(2)": 282.0, "CCSD(T)": 279.7}, {"member": "AsH2(NiPr2)", "ωB97M-V": 267.7, "PBE0-D3(BJ)": 256.3, "r²SCAN-D4": 245.1, "ωB97M(2)": 267.4, "CCSD(T)": 263.5}, {"member": "SbH2(NiPr2)", "ωB97M-V": 262.2, "PBE0-D3(BJ)": 250.2, "r²SCAN-D4": 245.8, "ωB97M(2)": 262.9, "CCSD(T)": 259.2}, {"member": "BiH2(NiPr2)", "ωB97M-V": 253.7, "PBE0-D3(BJ)": 241.0, "r²SCAN-D4": 232.1, "ωB97M(2)": 253.1, "CCSD(T)": 248.6}], "agreement": {"margin": 4.0, "all methods": {"on_each_member's_sign": {"agree": 8, "disagree": 0}, "on_each_pair's_order": {"agree": 24, "disagree": 0, "too_close_to_tell": 4}}, "PBE0-D3(BJ) against ωB97M-V": {"on_each_member's_sign": {"agree": 8, "disagree": 0}, "on_each_pair's_order": {"agree": 25, "disagree": 0, "too_close_to_tell": 3}, "mean_difference": -10.6, "mean_absolute_difference_as_percent_of_the_mean_size": 3.8, "mean_absolute_difference_in_changes_between_members_as_percent_of_their_mean_size": 6.2}, "r²SCAN-D4 against ωB97M-V": {"on_each_member's_sign": {"agree": 8, "disagree": 0}, "on_each_pair's_order": {"agree": 24, "disagree": 0, "too_close_to_tell": 4}, "mean_difference": -19.2, "mean_absolute_difference_as_percent_of_the_mean_size": 6.8, "mean_absolute_difference_in_changes_between_members_as_percent_of_their_mean_size": 21.4}, "ωB97M(2) against ωB97M-V": {"on_each_member's_sign": {"agree": 8, "disagree": 0}, "on_each_pair's_order": {"agree": 25, "disagree": 0, "too_close_to_tell": 3}, "mean_difference": 2.16, "mean_absolute_difference_as_percent_of_the_mean_size": 0.9, "mean_absolute_difference_in_changes_between_members_as_percent_of_their_mean_size": 9.1}, "CCSD(T) against ωB97M-V": {"on_each_member's_sign": {"agree": 8, "disagree": 0}, "on_each_pair's_order": {"agree": 25, "disagree": 0, "too_close_to_tell": 3}, "mean_difference": 0.138, "mean_absolute_difference_as_percent_of_the_mean_size": 1.4, "mean_absolute_difference_in_changes_between_members_as_percent_of_their_mean_size": 16.7}}}]}